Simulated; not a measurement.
{"formula": "LaCr(AsO4)2", "space_group": "P-3m1", "property": "magnetocrystalline anisotropy and orbital moments", "method": {"name": "r²SCAN with spin–orbit coupling, in the projected form, by second variation", "program": "dft", "known_error": "On insulators with first-row d³ or high-spin d⁵ ions in our tests, it missed the measured anisotropy by up to 0.35 meV per magnetic atom. On eight of those in the DFT code, second variation missed by up to 0.13 meV, which was half of that crystal's measured value, and gave the wrong sign for one with a tiny anisotropy. r²SCAN has no unique form for spins that can tilt. On 60 random magnets with small cells, in the DFT code but with older PAW data and coarser k-meshes, the spin–orbit part in its multicollinear form, which we trust less, differed from the projected form's by a median of 21%, and had the other sign for 6. In the projected form, second variation came within 10% of self-consistent runs for 56 of the 58 of those that had both."}, "notes": ["These values belong to the calculated collinear order, which may well not be the real one, and another order would have others.", "Spin–orbit coupling is added to the collinear state by second variation. In r²SCAN the spin moments within atomic spheres are Cr ±2.40 μB. This calculation leaves out the U, so its moments and gap differ from the ground state's. Without spin–orbit coupling, and on a rough k-mesh, the gap is about 2.9 eV.", "The anisotropy is for 0 K, and includes the dipolar energy. We haven't tested the orbital moments against measurements.", "The remaining notes are on the crystal's structure and ground state.", "In our tests on oxides, the gap in r²SCAN with a U missed measured ones by 0.5 eV on average, and was about as often too wide as too narrow.", "r²SCAN+U can choose the wrong magnetic order, or give one to a crystal that really has none."], "caution": "Some of these results are doubtful; see the notes after them.", "structure": {"cell": {"a": 5.335, "c": 6.779}, "sites": [["La", "1a", 0, 0, 0], ["Cr", "1b", 0, 0, 0.5], ["As", "2d", "1/3", "2/3", 0.2378], ["O", "2d", "1/3", "2/3", 0.9915], ["O", "6i", 0.1593, 0.8407, 0.3086]], "relaxed_in": "r²SCAN+U (U = 1 eV on Cr)", "starting_structure": "a calculated one from the Alexandria database"}, "values": {"anisotropy_constant_MJ_per_m3": 0.0078, "anisotropy_energy_meV_per_magnetic_atom": 0.0082, "easy_axis": "a", "hard_axis": "[0.50 1 0.01]", "direction_is_clear_of_the_known_error": false, "orbital_moments_μB": {"spins along a": {"Cr": -0.028}, "spins along [−0.01 −0.02 1]": {"Cr": -0.027}}}, "ground_state": {"method": "r²SCAN+U", "program": "dft", "energy_above_hull_meV_per_atom": 90, "magnetic_order": "antiferromagnetic"}, "notes_on_the_results": {"notes": ["In the calculated order, spins are opposed in 2/3 of the Cr–Cr pairs at 5.34 Å and in all at 6.78 Å. The real crystal's pattern can be another.", "The easiest direction comes out as a. Spins along [−0.01 −0.02 1] cost 0.0082 meV per magnetic atom more, and along [0.50 1 0.01], the hardest, 0.0133. The barrier between the first two is K = 0.0078 MJ/m³. K is less than semilocal functionals usually miss by in an insulator, so which direction is easier isn't settled. The order has less symmetry than the crystal, and this is for the domain whose spins are reversed by the shortest step along [110] and kept by that along a.", "In meV per magnetic atom, the energy along [−0.01 −0.02 1] less that along a is made of +0.0073 from spin–orbit coupling in second variation and +0.0009 from the dipolar fields between the atoms (without a sample's shape). Half the change in each element's spin–orbit energy is La +0.0054, Cr +0.0186, As −0.0123, O −0.0048. That splits what two elements cause together equally between them, and would add up to the first part if second order were exact.", "Orbital moments are means over a site's atoms, projected on orthogonalised (Löwdin) atomic orbitals, in second variation, and positive where parallel to the atom's spin.", "The elements' parts nearly cancel, so second variation may be far off a self-consistent result.", "The dipolar part is summed over the spin density of the run without spin–orbit coupling. It leaves out each atom's field on itself, taking an atom to be all the points that lie nearest to it. With touching spheres as the atoms, it would be +0.0084 meV per magnetic atom, in place of +0.0009.", "In its projected form, r²SCAN sees the spin density only along the direction that is being tested, so a tilt of the spins away from that direction has no exchange field.", "The finest k-mesh has 288 points, with a smearing of 0.05 eV. The directions are compared by their free energies at that smearing. The PAW data and the cutoff, of 594 eV, are the defaults of the DFT code."]}, "run_times": {"this_property": ["r²SCAN single point (24 atoms, 36 k-points, spin-polarised): 21 s on 4 vCPUs (Intel Xeon).", "NumPy and SciPy, dipolar sum over the spin density: 11 s on 4 vCPUs (Intel Xeon).", "r²SCAN single point with force-theorem magnetic anisotropy, continued from the converged state, 2 runs (24 atoms, 36 k-points, spin-polarised): 88 s and 4.2 min (288-point k-mesh for the non-self-consistent bands) on 4 vCPUs (Intel Xeon).", "Together these used 25 vCPU-minutes."]}}